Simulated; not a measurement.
{"formula": "Sr2LaRhO6", "space_group": "P2_1/c", "property": "infrared spectrum", "method": {"name": "PBEsol+U (U = 3.5 eV on Rh), from the harmonic vibrations at Γ and the Born charges", "program": "dft", "known_error": "In our tests of r²SCAN on 200 measured infrared and Raman lines of 41 crystals, half of the frequencies were within 1.6% and nine in ten within 7%, soft ones worst, but no intensity was compared with a measurement; none of those tests was on a magnet or was in PBEsol+U."}, "notes": ["By symmetry, the optical modes are 12Ag + 12Bg, seen in Raman spectra alone; and 17Au + 16Bu, seen in infrared spectra alone.", "Only a few kinds of bond are examined in naming a mode's motion, so it may also stretch others.", "The lines are at their harmonic, transverse frequencies. Stability away from Γ wasn't calculated. Intensities are areas, averaged over directions and for a mole of the formula as it's written. A relative one has the largest as 100, and is null where symmetry forbids the line. Brackets give the direction of the field that is absorbed. Only the main shares of the kinetic energy are given.", "HSE06, or a U, can also open a gap in a crystal that is really a metal, and an insulator's response then doesn't apply to it.", "The remaining notes are on the crystal's structure and ground state.", "Without a U, r²SCAN can turn an insulating oxide or halide with moments into a metal.", "r²SCAN can give a metal moments that are too large, or that the real one lacks, and can choose the wrong order."], "caution": "Some of these results are doubtful; see the notes after them.", "values": {"infrared_active_lines": 33, "strongest_line_cm-1": null}, "structure": {"cell": {"a": 5.871, "b": 5.978, "c": 10.086, "beta": 124.35}, "sites": [["Sr", "4e", 0.2674, 0.0465, 0.7521], ["La", "2a", 0, 0, 0], ["Rh", "2d", 0.5, 0, 0.5], ["O", "4e", 0.1845, 0.0287, 0.2765], ["O", "4e", 0.2812, 0.6898, 0.0471], ["O", "4e", 0.3694, 0.2314, 0.0531]], "relaxed_in": "r²SCAN", "starting_structure": "a calculated one from the Alexandria database"}, "ground_state": {"method": "r²SCAN", "program": "dft", "energy_above_hull_meV_per_atom": 47, "magnetic_order": "ferromagnetic"}, "notes_on_the_results": {"notes": ["In r²SCAN the gap is under 0.3 eV, so the crystal was relaxed again in PBEsol+U, with a U of 3.5 eV on Rh. These results are for that crystal, and the structure that is given is the one from which it began. The new cell is 1.7% smaller, and its gap on the k-mesh is 0.17 eV. In PBEsol+U the gap is only 0.14 eV, under the 0.3 eV that we ask of an infrared spectrum. So the spectrum's numbers are only as calculated, and none but the number of lines counts as a value.", "The second strongest line, at 480 cm⁻¹, is 91% as strong as the strongest, so a small error could make them change places.", "The Born charges, as means over directions and each element's atoms, are 2.54 for Sr, 5.48 for La, 6.15 for Rh and −2.79 for O. A line's dipole needn't follow from the mean Born charges, since their principal values run from −5.37 to −1.33 for O.", "The crystal has no gap in r²SCAN, and a separate run found one of 1.14 eV in HSE06.", "The remaining notes are on the crystal's structure and ground state.", "The ground state leaves out spin–orbit coupling, which is strong on Rh, and can change or remove the moments, and with them the order and any gap."]}, "run_times": {"this_property": ["PBEsol+U single point, 12 runs (20 atoms, spin-polarised): from 25 s (24 k-points, light settings) to 45 s (36 k-points) on 4 vCPUs (Intel Xeon), summing to 6.7 min.", "PBEsol+U single point, 2 runs (20 atoms, spin-polarised): 20 s (140 k-points) and 29 s (192 k-points) on 16 vCPUs (Intel Xeon).", "PBEsol+U search for the lowest filling of the orbitals, 2 runs (20 atoms, 8 k-points, spin-polarised, light settings): 25 s to 12 min each on 4 vCPUs (Intel Xeon).", "PBEsol+U relaxation (20 atoms, 72 k-points, spin-polarised, 14 steps): 57 s on 16 vCPUs (Intel Xeon).", "PBEsol+U single point with band energies, 3 runs (20 atoms, 140 k-points, spin-polarised): from 23 s (bands at 15 k-points) to 34 s (bands at 162 k-points) on 16 vCPUs (Intel Xeon), summing to 89 s.", "PBEsol+U DFPT Γ-point phonons, permittivity and Born charges with their ground state (20 atoms, 140 k-points, 384-point k-mesh for the density and further k-points of its own for the field's response, spin-polarised): 6.1 min on 32 vCPUs (AMD EPYC).", "Together these used 5.4 vCPU-hours."]}}